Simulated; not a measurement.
{"material": "amorphous Al₇₈Si₂₂ oxynitride with 50% N", "nominal_atomic_percent": {"Al": 34.09, "N": 28.15, "O": 28.15, "Si": 9.62}, "how_its_cells_were_made": "The learned potential PET-MAD-S 1.6 cooled 6 melts of about 102 atoms (starting temperature 3800 to 4300 K) at 83 to 94 K/ps, with its pressure corrected to DFT's, to 45% of their starting temperature, and then to 300 K in a few ps. VASP, in r²SCAN+rVV10 without spin, then relaxed each glass's atoms and volume at 0 K. Springs kept the hot anions from pairing. So fast a quench leaves more disorder than a real glass has, and the composition may really crystallise or unmix.", "cell": "Number 2 of 6. One cell's values scatter about the glass's.", "atoms_in_the_cell": {"Al": 35, "N": 29, "O": 29, "Si": 10}, "structure": {"method": "A learned potential's quench, last relaxed in r²SCAN+rVV10 by our DFT code.", "cubic_cell_side_angstrom": 10.378, "positions_angstrom": {"Al": [[1.58, 8.46, 9.67], [5.79, 6.81, 3.19], [7.58, 1.66, 3.71], [4.82, 8.63, 5.69], [0.37, 0.82, 3.81], [3.52, 5.83, 3.01], [8.92, 1.3, 9.15], [7.88, 3.94, 9.75], [3.39, 0.44, 8.89], [7.54, 8.02, 6.73], [4.35, 1.08, 5.37], [8.28, 5.83, 4.53], [2.48, 6.78, 5.51], [4.82, 4.73, 9.74], [8.49, 9.82, 1.43], [5.25, 1.81, 2.25], [8.8, 9.1, 9.28], [2.35, 3.55, 4.54], [5.39, 3.88, 4.63], [9.25, 0.15, 6.32], [4.08, 7.63, 8.34], [1.2, 1.84, 7.58], [0.85, 5.68, 3.57], [2.05, 5.14, 9.61], [6.93, 6.36, 9.29], [7.14, 4.25, 1.91], [2.87, 0.34, 1.58], [4.61, 2.92, 7.09], [0.66, 1.34, 0.4], [1.8, 8.73, 2.83], [9.8, 2.91, 5.34], [10.27, 8.19, 5.07], [9.54, 6.33, 8.9], [5.31, 5.91, 6.46], [2.01, 9.56, 6.7]], "N": [[10.21, 5.69, 2.05], [2.35, 4.47, 2.93], [8.17, 0.09, 7.88], [5.41, 0.47, 9.15], [8.08, 5.09, 8.36], [3.95, 7.2, 6.45], [7.49, 5.99, 2.78], [7.18, 6.4, 5.98], [6.4, 3.05, 3.24], [9.56, 0.11, 0.07], [4.83, 5.59, 4.27], [8.6, 4.24, 5.42], [0.66, 0.4, 6.57], [5.53, 8.46, 3.98], [0.96, 3.07, 1.09], [4.45, 6.8, 1.83], [3.29, 4.39, 0.3], [3.87, 2.83, 5.29], [7.48, 2.36, 9.04], [2.28, 8.68, 1.05], [5.24, 6.09, 8.49], [6.04, 9.05, 6.94], [2.7, 9.19, 8.36], [4.96, 10.31, 1.51], [1.63, 5.13, 5.34], [8.65, 3.72, 0.99], [4.78, 8.34, 9.96], [9.01, 1.3, 4.82], [5.94, 4.11, 6.44]], "O": [[9.86, 6.65, 4.42], [5.29, 0.75, 3.88], [6.41, 4.86, 0.21], [7.71, 0.55, 2.44], [7.27, 9.32, 0.15], [1.37, 8.05, 6.01], [5.8, 2.42, 0.74], [4.94, 3.14, 8.83], [0.43, 3.28, 6.8], [0.07, 6.02, 7.4], [2.67, 6.88, 9.69], [0.2, 1.95, 9.03], [8.37, 6.57, 0.16], [0.5, 9.37, 3.9], [0.91, 2.47, 4.34], [3.18, 9.82, 3.21], [1.09, 0.62, 2.15], [10.3, 8.03, 9.27], [3.0, 1.74, 7.71], [3.44, 2.13, 2.1], [8.87, 8.83, 5.85], [2.28, 4.66, 7.94], [2.18, 7.09, 3.64], [3.56, 9.96, 5.78], [7.99, 7.69, 8.42], [0.27, 5.16, 9.9], [2.43, 0.87, 10.31], [5.61, 1.32, 6.69], [8.99, 8.26, 2.07]], "Si": [[2.55, 3.49, 1.52], [8.8, 6.68, 1.77], [6.4, 0.15, 7.62], [10.21, 4.33, 0.99], [1.02, 4.84, 6.91], [5.65, 9.64, 0.08], [5.97, 2.08, 9.58], [4.86, 9.68, 3.11], [7.57, 4.78, 6.71], [3.66, 7.65, 0.65]]}}, "density": {"method": "The volume that VASP's r²SCAN+rVV10 gave after the learned potential's quench.", "known_error": "It was 4% from the measured density (root mean square) in 45 oxide glasses and dense films.", "g_per_cm3": 3.11}, "thermal_conductivity": {"method": "Calculated by the harmonic theory of Allen and Feldman, in r²SCAN+rVV10 without spin, by our plane-wave PAW DFT code. That relaxed the cell's atoms again at its volume, to 0.003 eV/Å, and found its force constants by perturbation theory, at 500 eV and Γ. They were interpolated to 4×4×4 wavevectors, with the long-ranged forces of the Born charges. A mode's diffusivity sums its couplings to the others by the heat flux, and we gave that sum's delta function a Gaussian's standard deviation of 1.6 meV, which is four spacings of the lower half of the modes. The modes have Bose–Einstein statistics, and the structure is frozen at every temperature. Anharmonicity, the long free paths of sound waves, any electrons' heat and a film's interfaces are left out.", "known_error": "It usually reads low, and it failed its check on films. For about 55 bulk oxide glasses at room temperature, it gave a median 0.8 of the measured value, and 0.65 to 1.1 for eight in ten. About a quarter of those were measured as diffusivities, which we multiplied by our own heat capacities. For 19 oxide and nitride films the median was 0.8 too, but that range was 0.5 to 1.6, and it predicted the changes between one laboratory's films no better than assuming none. In–Zn and In–Ga–Zn oxides read 0.45 to 0.75, and no oxide of Hf or Zr could be checked. Other temperatures are nearly unchecked, and the cold values can be much lower still, as Si₃N₄'s was at 100 K.", "cautions": ["Some of these results are doubtful; see the notes after them."], "at_300_k_w_per_m_k": 1.52, "along_x_y_and_z_at_300_k_w_per_m_k": [1.5, 1.52, 1.53], "by_temperature_w_per_m_k": {"100 K": 0.556, "150 K": 0.907, "200 K": 1.18, "250 K": 1.37, "300 K": 1.52, "400 K": 1.7, "500 K": 1.81, "600 K": 1.88}, "notes_on_the_results": {"cautions": ["In this cell, halving or doubling the Gaussian changes the value at 100 K by 13%."]}}, "dielectric_response": {"method": "Perturbation theory in r²SCAN+rVV10 by our DFT code, on a shifted 2×2×2 mesh, with the ions' part from the harmonic modes at Γ. One soft mode can dominate that part in a cell.", "known_error": "These weren't themselves checked against measurements. In 356 oxide cells both constants were a median 2% above those of a method in VASP, whose static constant erred by about 25% against measured oxides. That one was 1.6 to 1.8 times too high for five of nine films with much La or Zr, and only 0.4 to 0.6 of the four highest measured constants, those of Nb₂O₅, SrTa₂O₆, LaLuO₃ and a bismuth borate.", "electronic_dielectric_constant": 3.54, "static_dielectric_constant": 9.65, "mean_born_charges_e": {"Al": 2.74, "N": -2.33, "O": -2.05, "Si": 3.11}}, "run_times": ["r²SCAN+rVV10 relaxation, perturbation theory with a field and Allen–Feldman sums in our DFT code (103 atoms): 365 s on 16 vCPUs (AMD EPYC)."]}